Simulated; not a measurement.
{"formula": "Ca2LaSbO6", "space_group": "Pc", "property": "piezoelectric response", "method": {"name": "r²SCAN, from the Berry phases and stresses of strained cells, the Born charges and the vibrations at Γ, at 0 K", "program": "dft", "known_error": "In our tests of r²SCAN on three crystals like wurtzite, d₃₃ was 2 to 20% from the measured one, and a soft crystal's coefficients, or those whose electrons' and atoms' parts largely cancel, can be much further off."}, "notes": ["The coefficients are the independent ones of one domain, in Voigt's notation, with x along a and y in the plane of a and b. e is for a held strain, and d for a free crystal. Both change sign in the inverted crystal.", "The values leave out spin–orbit coupling.", "The remaining notes are on the crystal's structure and ground state.", "The gap in r²SCAN is typically 20 to 30% too narrow, by our tests."], "values": {"largest_longitudinal_e_C_per_m2": 0.34, "largest_longitudinal_d_pC_per_N": 4.1, "largest_shear_d_pC_per_N": 5.9, "size_of_hydrostatic_d_pC_per_N": 0.8, "largest_longitudinal_g_mV_m_per_N": 22.2, "largest_thickness_coupling_k2_percent": 0.3, "largest_shear_thickness_coupling_k2_percent": 0.9, "largest_clamped_film_e31f_C_per_m2": 0.59, "largest_harvesting_figure_GPa": 1.9, "e_C_per_m2": {"e11": 0.08, "e12": -0.33, "e13": -0.08, "e15": -0.14, "e24": -0.03, "e26": -0.08, "e31": -0.21, "e32": 0.22, "e33": 0.05, "e35": 0.25}, "d_pC_per_N": {"d11": 1.5, "d12": -2.4, "d13": 0.1, "d15": -2.9, "d24": -0.4, "d26": -1.2, "d31": -1.9, "d32": 2.3, "d33": -0.2, "d35": 4.8}, "elastic_constants_GPa": {"C11": 224, "C12": 109, "C13": 85.6, "C22": 229, "C23": 81.1, "C33": 215, "C44": 72.9, "C55": 61.1, "C66": 71.2, "C15": -0.6, "C25": -15.3, "C35": 16.3, "C46": -5.5}}, "structure": {"cell": {"a": 5.67, "b": 5.891, "c": 9.947, "beta": 124.74}, "sites": [["Ca", "2a", 0, 0.1965, 0], ["Ca", "2a", 0.2312, 0.2475, 0.7476], ["La", "2a", 0.4639, 0.3012, 0.4945], ["Sb", "2a", 0.7293, 0.249, 0.2456], ["O", "2a", 0.0651, 0.0664, 0.2983], ["O", "2a", 0.3927, 0.4312, 0.1938], ["O", "2a", 0.4859, 0.0288, 0.6801], ["O", "2a", 0.6156, 0.2963, 0.0171], ["O", "2a", 0.8511, 0.1983, 0.4758], ["O", "2a", 0.9708, 0.4693, 0.8123]], "relaxed_in": "r²SCAN", "starting_structure": "a calculated one from the Alexandria database"}, "ground_state": {"method": "r²SCAN", "program": "dft", "energy_above_hull_meV_per_atom": 0, "magnetic_order": "none"}, "notes_on_the_results": {"notes": ["The longitudinal e is largest in size along (x, y, z) = (−0.77, 0.00, 0.63), at −0.34 C/m². Of that, +0.05 comes from the electrons with the atoms held, and −0.39 from the atoms' shifts, to which the vibration at 112 cm⁻¹ (52% La, 27% O and 17% Ca, by kinetic energy) gives −0.53.", "A plate's most nearly longitudinal thickness vibration has a coupling k² of up to 0.3%, with the plate's normal along (x, y, z) = (−0.75, 0.00, 0.66). Along it, the static permittivity with the cell held is 20.7, and the stiffness against stretching is 201 GPa. A shear thickness vibration's k² is up to 0.9%, with the normal along (x, y, z) = (−0.59, −0.59, 0.55). Its motion is along (x, y, z) = (−0.45, 0.75, 0.48), with an e of 0.29 C/m² in size and a stiffness at zero field of 52.6 GPa. The static permittivity along that normal is 19.1.", "In a film that its substrate holds in the plane, the transverse coefficient e₃₁,f, which is the charge on its faces for a stretch in the plane, is up to 0.59 C/m² in size, with the film's normal along (x, y, z) = (−0.72, 0.00, 0.69). With that normal, e₃₁,f is +0.59 C/m² for a stretch along (x, y, z) = (0.00, 1.00, 0.00), against +0.36 for one across that. Of the +0.59, −0.10 comes from the electrons with the atoms held, and +0.69 from the atoms' shifts, to which the vibration at 112 cm⁻¹ (52% La, 27% O and 17% Ca, by kinetic energy) gives +0.95. The harvesting figure e₃₁,f²/ε is up to 1.9 GPa, with the normal along (x, y, z) = (−0.80, 0.00, 0.59), where e₃₁,f is 0.58 C/m² in size and the film's relative permittivity is 20.3.", "In size, the largest longitudinal d is 4.1 pC/N, along (x, y, z) = (−0.76, 0.00, 0.65). The largest voltage coefficient g of a plate with electrodes on its faces, which is d over the free crystal's permittivity, both along its normal, is 22.2 mV m/N, along (x, y, z) = (−0.81, 0.00, 0.59). The largest shear coefficient of any cut is 5.9 pC/N in size, with the field along (x, y, z) = (−0.55, −0.55, 0.64), and the shear in a plane that contains the field. The hydrostatic coefficient, which is the polarisation that an equal pressure on all sides gives, is 0.8 pC/N in size."]}, "run_times": {"this_property": ["r²SCAN DFPT Γ-point phonons, permittivity and Born charges with their ground state (20 atoms, 36 k-points, further k-points of its own for the field's response): 41 s on 16 vCPUs (AMD EPYC).", "r²SCAN single point with Berry-phase polarisation, 5 runs (20 atoms, 75 k-points): 36 to 41 s each on 4 vCPUs (Intel Xeon), summing to 3.3 min.", "r²SCAN single point with Berry-phase polarisation, 4 runs (20 atoms, 75 k-points): 10 to 45 s each on 16 vCPUs, summing to 89 s.", "Together these used 48 vCPU-minutes."]}}